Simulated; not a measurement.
{"formula": "AgInSn", "space_group": "Cm", "property": "Bader charges", "method": {"name": "r²SCAN, with Bader's analysis of the density", "program": "our DFT code", "known_error": "In our tests on over 100 crystals, our DFT code's and VASP's mean charges of an element differed by 0.01 e in the median, and by about 0.3 e at most, in perchlorates, where our DFT code's match a calculation with all the electrons."}, "notes": ["Sites are numbered by element in the order of the structure's list, and are given only where an element's atoms differ by 0.05 e or more.", "A Bader charge is not an oxidation state: in a salt it's usually smaller, and in an alloy it also counts how the atoms share the space.", "Our own script averages the atoms' charges, and gives any maximum of the density on a bond between two like atoms of a non-metal or metalloid to those atoms.", "Electrons between the atoms, as in an electride, count as an atom's unless the density has a maximum there.", "The values leave out spin–orbit coupling.", "The remaining notes are on the crystal's structure and ground state.", "r²SCAN puts grey tin, the reference for Sn, about 0.1 eV per atom too far below white tin, the metal (against the real difference in Mehl et al., arXiv:2010.07168). So a metal's formation energy can be about 0.1 eV too high for each Sn atom, as our fit to measured intermetallics also finds, with a wide scatter. That changes its energy above the hull only where elemental Sn is a competing phase."], "structure": {"cell": {"a": 9.703, "b": 4.414, "c": 7.994, "beta": 122.31}, "sites": [["Ag", "2a", 0, 0, 0], ["Ag", "2a", 0.2996, 0, 0.3663], ["In", "2a", 0.3143, 0, 0.7465], ["In", "2a", 0.7341, 0, 0.0515], ["Sn", "2a", 0.5568, 0, 0.2847], ["Sn", "2a", 0.9699, 0, 0.6209]], "relaxed_in": "r²SCAN", "starting_structure": "a calculated one from the Alexandria database"}, "values": {"mean_charges_e": {"Ag": -0.41, "In": 0.3, "Sn": 0.11}, "charges_of_unlike_sites_e": {"Ag1": -0.46, "Ag2": -0.36, "In1": 0.27, "In2": 0.33, "Sn1": 0.19, "Sn2": 0.03}, "mean_basin_volumes_Å3": {"Ag": 21.1, "In": 24.2, "Sn": 27.0}}, "ground_state": {"method": "r²SCAN", "program": "our DFT code", "energy_above_hull_meV_per_atom": 89, "magnetic_order": "none"}, "notes_on_the_results": {"notes": ["The remaining notes are on the crystal's structure and ground state.", "The crystal's relaxation began in space group P1 with 6 atoms in the primitive cell, and ended within 0.03 Å of the higher symmetry of space group Cm."]}, "run_times": {"this_property": ["Our DFT code, r²SCAN single point with Bader charges (6 atoms, 660 k-points): 48 s on 16 vCPUs (Intel Xeon)."]}}